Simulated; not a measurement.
{"formula": "Tl2NbBr2Cl4", "space_group": "C2/m", "property": "altermagnetism and spin splitting", "method": {"name": "r²SCAN+rVV10", "program": "dft", "known_error": "Its classing of a given order agreed with a second analysis for all 137 antiferromagnets in our tests, so it is as sure as the calculated order and structure."}, "notes": ["The values leave out spin–orbit coupling.", "The remaining notes are on the crystal's structure and ground state.", "Without a U, the gap in r²SCAN+rVV10 of a compound with moments on an open d shell can be several times too narrow.", "r²SCAN+rVV10 can choose the wrong magnetic order, or give one to a crystal that really has none."], "values": {"is_altermagnet": false, "largest_spin_moment_within_a_sphere_μB": 0.61}, "structure": {"cell": {"a": 9.211, "b": 10.361, "c": 6.943, "beta": 130.82}, "sites": [["Tl", "4g", 0, 0.2641, 0], ["Nb", "2c", 0, 0, 0.5], ["Br", "4i", 0.2136, 0, 0.992], ["Cl", "4h", 0, 0.2357, 0.5], ["Cl", "4i", 0.2794, 0, 0.5491]], "relaxed_in": "r²SCAN+rVV10", "starting_structure": "a calculated one, made by putting other elements into a structure from the Materials Project or the Crystallography Open Database and relaxing it with the learned potential PET-OMat"}, "ground_state": {"method": "r²SCAN+rVV10", "program": "dft", "energy_above_hull_meV_per_atom": 0, "magnetic_order": "antiferromagnetic"}, "notes_on_the_results": {"notes": ["In the calculated order, spins are opposed in 1/3 of the Nb–Nb pairs at 6.94 Å and in all at 7.03 Å. The real crystal's pattern can be another.", "It isn't an altermagnet, since a translation takes one spin's atoms to the other's, which makes the two spins' bands the same at every k-point. None of the orders that were searched is one."]}}